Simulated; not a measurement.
{"material": "amorphous In₇₀Hf₃₀ oxide", "nominal_atomic_percent": {"Hf": 11.32, "In": 26.42, "O": 62.26}, "how_its_cells_were_made": "The learned potential PET-MAD-S 1.6 cooled 6 melts of about 98 atoms (starting temperature 4300 to 4500 K) at 94 to 300 K/ps, with its pressure corrected to DFT's, to 45% of their starting temperature, and then to 300 K in a few ps. VASP, in r²SCAN+rVV10 without spin, then relaxed each glass's atoms and volume at 0 K. Springs kept the hot anions from pairing. So fast a quench leaves more disorder than a real glass has, and the composition may really crystallise or unmix.", "cell": "Number 3 of 6. One cell's values scatter about the glass's.", "atoms_in_the_cell": {"Hf": 11, "In": 26, "O": 61}, "structure": {"method": "A learned potential's quench, last relaxed in r²SCAN+rVV10 by our DFT code.", "cubic_cell_side_angstrom": 10.853, "positions_angstrom": {"Hf": [[10.21, 3.96, 5.47], [3.64, 3.06, 0.43], [8.08, 7.19, 8.05], [9.01, 9.6, 2.52], [5.37, 7.49, 5.87], [5.63, 4.69, 3.02], [2.98, 0.7, 9.21], [7.37, 7.39, 0.44], [2.09, 3.21, 7.73], [8.35, 3.99, 9.37], [10.82, 5.92, 8.36]], "In": [[10.21, 1.42, 2.82], [8.55, 10.73, 10.26], [2.29, 5.61, 5.07], [5.08, 9.08, 9.54], [0.03, 8.42, 10.56], [10.34, 0.89, 8.11], [0.28, 7.14, 2.67], [8.25, 10.21, 6.04], [2.54, 6.04, 10.4], [6.63, 1.38, 8.27], [5.44, 9.57, 2.51], [2.72, 9.28, 4.18], [6.84, 1.88, 1.31], [1.24, 0.92, 5.52], [5.35, 5.34, 9.03], [7.13, 1.75, 4.42], [8.59, 4.65, 1.88], [7.13, 4.44, 6.15], [4.43, 10.74, 6.39], [3.79, 2.62, 4.31], [2.2, 0.32, 1.87], [1.34, 3.84, 2.58], [0.1, 2.78, 10.72], [2.81, 8.08, 7.81], [8.06, 7.04, 4.11], [0.17, 8.57, 5.79]], "O": [[5.69, 8.52, 0.65], [0.56, 5.24, 6.49], [0.51, 5.21, 3.83], [4.87, 0.32, 8.46], [3.35, 9.54, 2.23], [8.26, 0.09, 8.01], [1.86, 3.98, 0.56], [0.24, 2.56, 6.9], [7.25, 5.85, 9.8], [1.21, 7.42, 8.97], [3.42, 0.6, 4.73], [8.72, 5.23, 4.83], [1.19, 6.88, 0.81], [3.62, 2.8, 9.14], [5.67, 3.37, 4.84], [10.43, 10.58, 6.32], [9.22, 2.1, 9.47], [8.69, 0.6, 1.56], [2.62, 1.13, 7.17], [7.06, 8.42, 9.27], [0.53, 1.14, 1.1], [9.93, 7.53, 7.16], [7.29, 8.59, 2.88], [2.75, 2.32, 2.51], [6.14, 6.1, 4.53], [6.64, 3.49, 8.18], [1.81, 4.9, 8.73], [2.97, 9.57, 9.4], [8.54, 9.0, 0.6], [6.64, 5.89, 1.79], [6.41, 0.62, 6.09], [4.82, 8.87, 7.29], [1.54, 7.56, 4.32], [6.29, 6.11, 7.27], [7.42, 3.33, 2.99], [10.84, 9.08, 1.77], [3.58, 4.82, 3.43], [10.47, 10.22, 9.61], [2.77, 3.62, 5.87], [10.23, 4.57, 9.82], [5.15, 3.17, 1.72], [4.81, 8.88, 4.51], [4.09, 7.05, 9.23], [9.42, 7.13, 9.64], [9.11, 6.63, 2.04], [10.23, 3.39, 1.83], [0.99, 10.73, 3.71], [6.7, 0.81, 10.36], [2.1, 9.36, 6.26], [8.7, 0.23, 4.11], [6.01, 0.7, 2.87], [4.3, 4.9, 10.72], [8.85, 5.17, 7.67], [7.72, 3.56, 0.33], [3.48, 1.02, 0.27], [0.31, 2.56, 4.28], [1.2, 1.81, 9.19], [3.57, 6.69, 6.27], [8.47, 2.81, 5.81], [7.44, 8.22, 6.14], [9.69, 8.39, 4.17]]}}, "density": {"method": "The volume that VASP's r²SCAN+rVV10 gave after the learned potential's quench.", "known_error": "It was 4% from the measured density (root mean square) in 45 oxide glasses and dense films.", "g_per_cm3": 7.7}, "thermal_conductivity": {"method": "Calculated by the harmonic theory of Allen and Feldman, in r²SCAN+rVV10 without spin, by our plane-wave PAW DFT code. That relaxed the cell's atoms again at its volume, to 0.003 eV/Å, and found its force constants by perturbation theory, at 500 eV and Γ. They were interpolated to 4×4×4 wavevectors, with the long-ranged forces of the Born charges. A mode's diffusivity sums its couplings to the others by the heat flux, and we gave that sum's delta function a Gaussian's standard deviation of 1 meV, which is four spacings of the lower half of the modes. The modes have Bose–Einstein statistics, and the structure is frozen at every temperature. Anharmonicity, the long free paths of sound waves, any electrons' heat and a film's interfaces are left out.", "known_error": "It usually reads low, and it failed its check on films. For about 55 bulk oxide glasses at room temperature, it gave a median 0.8 of the measured value, and 0.65 to 1.1 for eight in ten. About a quarter of those were measured as diffusivities, which we multiplied by our own heat capacities. For 19 oxide and nitride films the median was 0.8 too, but that range was 0.5 to 1.6, and it predicted the changes between one laboratory's films no better than assuming none. In–Zn and In–Ga–Zn oxides read 0.45 to 0.75, and no oxide of Hf or Zr could be checked. Other temperatures are nearly unchecked, and the cold values can be much lower still, as Si₃N₄'s was at 100 K.", "at_300_k_w_per_m_k": 0.823, "along_x_y_and_z_at_300_k_w_per_m_k": [0.788, 0.812, 0.869], "by_temperature_w_per_m_k": {"100 K": 0.434, "150 K": 0.586, "200 K": 0.695, "250 K": 0.77, "300 K": 0.823, "400 K": 0.886, "500 K": 0.92, "600 K": 0.94}}, "dielectric_response": {"method": "Perturbation theory in r²SCAN+rVV10 by our DFT code, on a shifted 2×2×2 mesh, with the ions' part from the harmonic modes at Γ. One soft mode can dominate that part in a cell.", "known_error": "These weren't themselves checked against measurements. In 356 oxide cells both constants were a median 2% above those of a method in VASP, whose static constant erred by about 25% against measured oxides. That one was 1.6 to 1.8 times too high for five of nine films with much La or Zr, and only 0.4 to 0.6 of the four highest measured constants, those of Nb₂O₅, SrTa₂O₆, LaLuO₃ and a bismuth borate.", "electronic_dielectric_constant": 4.39, "static_dielectric_constant": 19.5, "mean_born_charges_e": {"Hf": 4.84, "In": 3.33, "O": -2.29}}, "notes_on_the_results": {"remarks": ["1 of the 6 melts showed Bragg peaks at first, and ended amorphous only when cooled again, faster."]}, "run_times": ["r²SCAN+rVV10 relaxation, perturbation theory with a field and Allen–Feldman sums in our DFT code (98 atoms): 662 s on 16 vCPUs (AMD EPYC)."]}